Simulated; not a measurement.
{"formula": "Pd3P2S8", "space_group": "P-3m1", "property": "relaxed structure and ground state", "method": {"name": "PBEsol", "program": "VASP 6.6.1", "in_general": "The crystal is relaxed with density functional theory in VASP, a plane-wave PAW code, using PBEsol, a GGA functional, with spin. DFT starts from a learned potential's guess (PET-MAD or PET-OMat) where that lies near the starting structure, and from the starting structure too where the guess goes far. A few collinear magnetic orders are tried wherever a moment survives, and the relaxation keeps the starting symmetry unless such an order lowers it. All this is at 0 K, for perfectly ordered crystals, without zero-point energy, spin–orbit coupling, a Hubbard U or long-range dispersion forces. VASP gives the energies, forces and stresses, and our own optimiser moves the atoms and the cell, with the stress corrected for the finite cutoff."}, "structure": {"cell": {"a": 6.94, "c": 7.264}, "sites": [["Pd", "3e", 0.5, 0, 0], ["P", "2d", "1/3", "2/3", 0.3303], ["S", "2d", "1/3", "2/3", 0.5943], ["S", "6i", 0.1813, 0.8187, 0.181]], "relaxed_in": "PBEsol", "starting_structure": "a measured one from the Crystallography Open Database", "before_relaxation": {"space_group": "P-3m1", "cell": {"a": 6.836, "c": 7.239}, "sites": [["Pd", "3e", 0.5, 0, 0], ["P", "2d", "1/3", "2/3", 0.3], ["S", "2d", "1/3", "2/3", 0.58], ["S", "6i", 0.174, 0.826, 0.177]]}}, "values": {"volume_Å3_per_atom": 23.31, "density_g_per_cm3": 3.49, "formation_energy_eV_per_atom": -0.347, "band_gap_eV": 1.52, "least_direct_gap_eV": 1.65, "magnetic_order": "none"}, "measured": ["Measured at an unlisted temperature: a = 6.836 Å and c = 7.239 Å (Bither et al., Journal of Solid State Chemistry 3, 300, 1971; COD 1527147). The relaxed volume is 3.4% larger. In the measured cell, the relaxed fractional coordinates put every atom within 0.22 Å of its measured place."], "notes_on_the_results": {"notes": ["Relaxed Pd₃P₂S₈: space group P-3m1, 13 atoms in the primitive cell, 23.31 Å³ per atom, 3.49 g/cm³", "Neighbours: Pd has 4 S at 2.33 Å [PdS₄ square, angles 86 to 94°]. P has 4 S (1 at 1.92 and 3 at 2.13 Å). S1 has 1 P at 1.92 Å. S2 has 1 P at 2.13 Å and 2 Pd at 2.33 Å. The shortest Pd–Pd distance is 3.47 Å.", "The strongest bonds, judged by their lengths, form layers, and the shortest contact between those is Pd–S at 3.56 Å.", "DFT ends in this structure both from the starting structure and from a learned potential's guess.", "Formation energy: −0.347 eV per atom, from fcc Pd (space group Fm-3m, ferromagnetic in PBEsol, unlike the real metal), black P (space group Cmce; measured enthalpies start from red P or else from white P, which lies higher) and orthorhombic S₈ (space group Fddd).", "Magnetism: no moments survive from a start with parallel spins.", "Band gap (PBEsol): 1.52 eV, indirect, from A to K. The least direct gap is 1.65 eV, at K."]}, "run_times": {"this_calculation": ["VASP, PBEsol single point, 2 runs (13 atoms, 18 k-points, spin-polarised, light settings): 40 to 44 s each on 16 vCPUs.", "The learned potential PET-OMat, finite-difference Hessian to precondition DFT's relaxation, 3 runs (13 atoms): 8 s each on 4 vCPUs (AMD EPYC), summing to 24 s.", "VASP, PBEsol relaxation, 3 runs (13 atoms): from 1.9 min (18 k-points, 5 steps) to 2.5 min (18 k-points, 8 steps) on 16 vCPUs, summing to 6.7 min.", "VASP, PBEsol single point with band energies (13 atoms, 48 k-points, bands at 59 k-points): 1.7 min on 16 vCPUs (Intel Xeon).", "Together these used 2.7 vCPU-hours."]}}